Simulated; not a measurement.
{"formula": "ZrTi2Ni2Pd2As4", "space_group": "Pm", "property": "Bader charges", "method": {"name": "r²SCAN, with Bader's analysis of the density", "program": "our DFT code", "known_error": "In our tests on over 100 crystals, our DFT code's and VASP's mean charges of an element differed by 0.01 e in the median, and by about 0.3 e at most, in perchlorates, where our DFT code's match a calculation with all the electrons."}, "notes": ["Sites are numbered by element in the order of the structure's list, and are given only where an element's atoms differ by 0.05 e or more.", "A Bader charge is not an oxidation state: in a salt it's usually smaller, and in an alloy it also counts how the atoms share the space.", "Our own script averages the atoms' charges, and gives any maximum of the density on a bond between two like atoms of a non-metal or metalloid to those atoms.", "Electrons between the atoms, as in an electride, count as an atom's unless the density has a maximum there."], "values": {"mean_charges_e": {"Zr": 1.61, "Ti": 1.46, "Ni": -0.15, "Pd": -0.42, "As": -0.85}, "charges_of_unlike_sites_e": {"Ti1": 1.43, "Ti2": 1.49, "As1": -0.8, "As2": -0.59, "As3": -0.92, "As4": -1.08}, "mean_basin_volumes_Å3": {"Zr": 13.3, "Ti": 10.6, "Ni": 12.8, "Pd": 18.4, "As": 20.3}}, "structure": {"cell": {"a": 6.393, "b": 3.749, "c": 7.441, "beta": 91.83}, "sites": [["Zr", "1a", 0, 0, 0], ["Ti", "1a", 0.5002, 0, 0.1235], ["Ti", "1b", 0.9282, 0.5, 0.6241], ["Ni", "1b", 0.3156, 0.5, 0.8728], ["Ni", "1b", 0.8309, 0.5, 0.255], ["Pd", "1a", 0.0988, 0, 0.3784], ["Pd", "1a", 0.6101, 0, 0.7338], ["As", "1a", 0.2159, 0, 0.6952], ["As", "1a", 0.7002, 0, 0.4168], ["As", "1b", 0.2364, 0.5, 0.1886], ["As", "1b", 0.6982, 0.5, 0.9472]], "relaxed_in": "r²SCAN", "starting_structure": "a calculated one from the Open Quantum Materials Database"}, "ground_state": {"method": "r²SCAN", "program": "our DFT code", "energy_above_hull_meV_per_atom": 40, "magnetic_order": "none"}, "run_times": {"this_property": ["Our DFT code, r²SCAN single point with Bader charges (11 atoms, 480 k-points): 41 s on 16 vCPUs (Intel Xeon)."]}}